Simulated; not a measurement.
{"formula": "Pt3Ge", "space_group": "C2/m", "property": "surface energy and work function", "of": {"face": "(1 1 -1)", "termination": "Pt, with PtGe at 0.14 Å beneath it as cut"}, "method": {"name": "r²SCAN on a slab", "program": "dft", "known_error": "In our r²SCAN tests, work functions were 0.2 eV too low on average and up to 0.7 (37 faces of 16 crystals), and five elements' mean surface energies within 21% of measurement; compounds' are untested."}, "notes": ["The surface stress is rough: in our test on one face of a metal, it went from 0.8 to 1.9 N/m with the mesh and the thickness.", "The cut breaks 22.0 Pt–Ge (2.50 to 3.05 Å) and 22.0 Pt–Pt (2.80 to 2.88 Å) bonds per nm², for the two new faces together.", "The slab is bare and stoichiometric. A learned potential (PET-OMat) chose its cut and starting positions, from which r²SCAN relaxed it. A reconstruction may have been missed, and no other thickness was tried.", "The values leave out spin–orbit coupling."], "values": {"surface_energy_J_per_m2": 1.44, "work_function_eV": 5.3, "tensile_surface_stress_averaged_over_directions_N_per_m": 5.0, "outer_atoms_move_out_from_slab_middle_A": {"Pt": -0.17}}, "structure": {"cell": {"a": 7.864, "b": 7.893, "c": 5.478, "beta": 133.67}, "sites": [["Pt", "4g", 0, 0.1946, 0], ["Pt", "4h", 0, 0.2675, 0.5], ["Pt", "4i", 0.2789, 0, 0.6147], ["Ge", "4i", 0.2775, 0, 0.0572]], "relaxed_in": "r²SCAN", "starting_structure": "a calculated one from the Alexandria database", "slab": {"atoms": 24, "thickness_A": 13.5, "surface_cell": {"a": 5.59, "b": 5.57, "gamma": 61.3}}}, "ground_state": {"method": "r²SCAN", "program": "dft", "energy_above_hull_meV_per_atom": 3, "magnetic_order": "none"}, "notes_on_the_results": {"notes": ["Another cut of this face gives 1.42 J/m².", "The remaining notes are on the crystal's structure and ground state.", "Spin–orbit coupling takes the ground state's density of states at the Fermi level from 0.18 to 0.13 per eV per atom."]}, "run_times": {"this_property": ["The learned potential PET-OMat, first guess at the structure, which DFT may not use (8 atoms): 9 s on 4 vCPUs (AMD EPYC).", "The learned potential PET-OMat, screening and relaxations of candidate slabs, 3 runs (at most 112 atoms): from 35 s (1 face) to 3.1 min (12 faces) on 16 vCPUs, summing to 4.8 min.", "r²SCAN relaxation in a fixed cell, 7 runs (cell with vacuum): from 38 s (24 atoms, 49 k-points, 5 steps) to 3.4 min (48 atoms, 25 k-points, 15 steps) on 16 vCPUs (AMD EPYC), summing to 8.7 min.", "r²SCAN single point, 10 runs: from 24 s (8 atoms, 1,500 k-points) to 78 s (48 atoms, 49 k-points, cell with vacuum) on 16 vCPUs, summing to 8.1 min.", "Together these used 5.8 vCPU-hours.", "These runs were for 7 cuts of its faces together."]}}